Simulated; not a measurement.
{"formula": "Ti3Zn2Ga", "space_group": "Cmmm", "property": "electric field gradients and quadrupole couplings", "method": {"name": "r²SCAN", "program": "dft", "known_error": "In our tests on 74 crystals, none a known magnet or with a U, 83 quadrupole couplings lay typically 10% from the measured ones, but small ones can be far off, and in four salts with nearly degenerate d orbitals Fe's Mössbauer splittings were mostly 1.6 to 3 times too large."}, "notes": ["The gradients are for atoms at rest. Vzz is the tensor's principal value of largest size. A coupling is the size of eQVzz/h, for the isotope's tabulated quadrupole moment Q (Stone, IAEA, INDC(NDS)-0833, 2021). A site's number counts its element's sites in the structure's order.", "The gradients are those of the magnetic state, whose order, uneven filling of the orbitals or slight distortion can give a site a gradient or an asymmetry that the structure's symmetry forbids. Where it makes a site's atoms differ, the largest is given. An NQR line leaves out the hyperfine field of that order, which would split it.", "The remaining notes are on the crystal's structure and ground state.", "r²SCAN can give a metal moments that are too large, or that the real one lacks, and can choose the wrong order."], "caution": "Some of these results are doubtful; see the notes after them.", "values": {"sites": {"Ti1": {"Vzz_1e21_V_per_m2": -1.5, "asymmetry": 0.83, "isotope": "49Ti", "quadrupole_coupling_size_MHz": 8.93, "highest_NQR_line_MHz": 1.77}, "Ti2": {"Vzz_1e21_V_per_m2": 1.61, "asymmetry": 0.51, "isotope": "49Ti", "quadrupole_coupling_size_MHz": 9.64, "highest_NQR_line_MHz": 2.01}, "Zn": {"Vzz_1e21_V_per_m2": -5.06, "asymmetry": 0.0, "isotope": "67Zn", "quadrupole_coupling_size_MHz": 14.9, "highest_NQR_line_MHz": 4.48}, "Ga": {"Vzz_1e21_V_per_m2": -6.76, "asymmetry": 0.01, "Vzz_axis": "along c", "isotope": "69Ga", "quadrupole_coupling_size_MHz": 28.0, "highest_NQR_line_MHz": 14.0}}}, "structure": {"cell": {"a": 3.981, "b": 11.938, "c": 3.905}, "sites": [["Ti", "2a", 0, 0, 0], ["Ti", "4i", 0, 0.3331, 0], ["Zn", "4j", 0, 0.1682, 0.5], ["Ga", "2c", 0.5, 0, 0.5]], "relaxed_in": "r²SCAN", "starting_structure": "a calculated one from the Alexandria database"}, "ground_state": {"method": "r²SCAN", "program": "dft", "energy_above_hull_meV_per_atom": 12, "magnetic_order": "antiferromagnetic"}, "notes_on_the_results": {"notes": ["By Löwdin's projections, Ga's p orbital along the axis of Vzz holds 1.04 electrons, and the two across it 1.02 each on average. These counts move charge from anions to cations, so they compare only between sites with like neighbours, and to about 0.03 electron. In our tests an imbalance of under 0.2 electron followed the gradient poorly.", "At Ti1, Ti2 and Zn, a coarser mesh of k-points may change the gradient by up to a quarter, or by 0.04 × 10²¹ V/m² where it is small.", "Where the asymmetry is near 1, Vzz's sign and axis say little."]}, "run_times": {"this_property": ["r²SCAN single point with electric field gradients, 2 runs (12 atoms, spin-polarised): 25 s (540 k-points) and 46 s (1,120 k-points) on 16 vCPUs (AMD EPYC).", "r²SCAN single point (12 atoms, 540 k-points, spin-polarised): 35 s on 16 vCPUs (AMD EPYC).", "Together these used 28 vCPU-minutes."]}}